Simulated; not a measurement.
{"formula": "YFe2", "space_group": "Fd-3m", "property": "surface energy and work function", "of": {"face": "(1 1 0)", "terminations": ["Fe, with YFe at 1.30 Å beneath it as cut", "YFe, with Fe at 1.30 Å beneath it as cut"]}, "method": {"name": "r²SCAN on a slab", "program": "dft", "known_error": "In our r²SCAN tests on four faces of Fe and Ni, work functions were 0.25 to 1.0 eV too low, and Fe's mean surface energy matched measurement; other magnets' are untested."}, "notes": ["The slab was started in the crystal's magnetic order, and no other was tried at the face.", "The surface stress is rough: in our test on one face of a metal, it went from 0.8 to 1.9 N/m with the mesh and the thickness.", "The moments are sizes, for each element's outermost atoms, however deep those lie. Each is within a sphere whose radius is about 0.4 of its atom's shortest bond, so a change in that bond at the face changes the value by that alone.", "The cut breaks 36.5 Y–Fe (3.05 Å), 15.7 Fe–Fe (2.60 Å) and 5.2 Y–Y (3.19 Å) bonds per nm², for the two new faces together.", "The slab's two sides differ, so its energy and stress are their means, and any pair of numbers is in the order of the terminations.", "The slab is bare and stoichiometric. A learned potential (PET-OMat) chose its cut and starting positions, from which r²SCAN relaxed it, with its middle held. A reconstruction may have been missed, and no other thickness was tried.", "The remaining notes are on the crystal's structure and ground state.", "r²SCAN puts the magnetic metals Cr, Fe and Co too low in energy beside many of their compounds, so one that has been made can seem unstable, most of all where that element is among its competing phases.", "r²SCAN can give a metal moments that are too large, or that the real one lacks, and can choose the wrong order."], "structure": {"origin_choice": 2, "cell": {"a": 7.36}, "sites": [["Y", "8a", 0.125, 0.125, 0.125], ["Fe", "16d", 0.5, 0.5, 0.5]], "relaxed_in": "r²SCAN", "starting_structure": "a calculated one from the Materials Project", "slab": {"atoms": 24, "thickness_A": 10.4, "surface_cell": {"a": 5.2, "b": 7.36, "gamma": 90.0}}}, "values": {"mean_surface_energy_J_per_m2": 1.62, "work_function_eV": [3.8, 3.12], "mean_tensile_surface_stress_averaged_over_directions_N_per_m": 0.6, "outer_atoms_move_out_from_slab_middle_A": [{"Fe": -0.24}, {"Y": 0.08, "Fe": -0.2}], "moment_within_spheres_of_topmost_atoms_μB": [{"Fe": 2.83, "Y": 0.4}, {"Fe": 2.8, "Y": 0.46}], "their_moment_within_spheres_in_the_crystal_μB": [{"Fe": 2.58, "Y": 0.56}, {"Fe": 2.58, "Y": 0.56}]}, "ground_state": {"method": "r²SCAN", "program": "dft", "energy_above_hull_meV_per_atom": 56, "magnetic_order": "ferrimagnetic"}, "notes_on_the_results": {"notes": ["Another cut of this face gives 1.55 J/m²."]}, "run_times": {"this_property": ["The learned potential PET-OMat, first guess at the structure, which DFT may not use (6 atoms): 11 s on 4 vCPUs (Intel Xeon).", "The learned potential PET-OMat, screening and relaxations of candidate slabs, 3 runs (at most 96 atoms): from 30 s (1 face) to 2.4 min (7 faces) on 16 vCPUs (AMD EPYC), summing to 3.5 min.", "r²SCAN relaxation in a fixed cell, 7 runs (spin-polarised, cell with vacuum): from 26 s (18 atoms, 49 k-points, 4 steps) to 3.3 min (48 atoms, 20 k-points, 6 steps) on 16 vCPUs (AMD EPYC), summing to 11 min.", "r²SCAN single point, 11 runs (spin-polarised): from 36 s (18 atoms, 121 k-points, cell with vacuum) to 3.2 min (48 atoms, 48 k-points, cell with vacuum) on 16 vCPUs (AMD EPYC), summing to 18 min.", "r²SCAN single point, 3 runs (6 atoms, spin-polarised): from 89 s (1,936 k-points) to 3.3 min (2,200 k-points) on 4 vCPUs (AMD EPYC), summing to 6.5 min.", "Together these used 9.2 vCPU-hours.", "These runs were for 7 cuts of its faces together."]}}